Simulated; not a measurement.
{"formula": "GeS2", "space_group": "Fdd2", "property": "pair of antisites", "of": {"defect": "Ge and S on each other's sites", "charge": 0}, "method": {"name": "r²SCAN+rVV10 supercell, relaxed in a fixed cell", "program": "dft", "known_error": "It wasn't checked against measurement; in seven tests a larger cell changed it by up to 0.34 eV, and may change it by more where the two atoms aren't neighbours or leave their sites."}, "notes": ["Only the neutral defect was calculated, though in a crystal with a gap a charged one may cost less.", "An element's sites are numbered in the order in which the structure lists them.", "The remaining notes are on the crystal's structure and ground state.", "The gap in r²SCAN+rVV10 is typically 20 to 30% too narrow, by our tests."], "values": {"energy_to_exchange_two_nearby_atoms_eV": null}, "structure": {"cell": {"a": 11.761, "b": 22.524, "c": 6.886}, "sites": [["Ge", "8a", 0, 0, 0], ["Ge", "16b", 0.1242, 0.1124, 0.2664], ["S", "16b", 0.0498, 0.4258, 0.3033], ["S", "16b", 0.0596, 0.3716, 0.8174], ["S", "16b", 0.0908, 0.2712, 0.4115]], "relaxed_in": "r²SCAN+rVV10", "starting_structure": "a calculated one from the Materials Project"}, "ground_state": {"method": "r²SCAN+rVV10", "program": "dft", "energy_above_hull_meV_per_atom": 6, "magnetic_order": "none"}, "notes_on_the_results": {"notes": ["Its energy isn't settled. Of the 47 atoms over 5.1 Å away, it moves 2 by more than the 0.5 Å that is allowed. The largest such move is S's 0.56 Å, so the supercell may be too small for it, or the crystal unstable. In a supercell of 72 atoms that repeats every 11.8 Å, the calculation gave 2.91 eV for the exchange of Ge1–S1 (2.23 Å). A lone swap's energy in this crystal may be very different, so nothing here counts as a value. A learned potential (PET-OMat) gave DFT its first guess.", "The remaining notes are on the crystal's structure and ground state.", "The crystal lies 6 meV per atom above another structure of this formula, a measured one (COD 1528803) in space group I-42d."]}, "run_times": {"this_property": ["The learned potential PET-OMat, relaxations of a supercell with an antisite pair (72 atoms, 6 defect positions): 71 s on 16 vCPUs (Intel Xeon).", "r²SCAN+rVV10 relaxation in a fixed cell, 4 runs (72 atoms, 4 k-points): from 54 s (9 steps) to 2.0 min (12 steps) on 16 vCPUs (AMD EPYC), summing to 4.8 min.", "r²SCAN+rVV10 single point, 7 runs (72 atoms): from 37 s (4 k-points, spin-polarised) to 47 s (12 k-points) on 16 vCPUs (AMD EPYC), summing to 4.7 min.", "r²SCAN+rVV10 single point, 2 runs (18 atoms): 11 s (16 k-points) and 21 s (48 k-points) on 4 vCPUs (AMD EPYC).", "Together these used 2.9 vCPU-hours.", "Its runs, timed or not, include those on the perfect crystal."]}}